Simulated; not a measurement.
{"formula": "Sr3La3Zn2RuO12", "space_group": "Cm", "property": "infrared spectrum", "method": {"name": "r²SCAN, from the harmonic vibrations at Γ and the Born charges, with those charges from Berry phases, and with the electronic permittivity in PBEsol+U (U = 3.5 eV on Ru)", "program": "dft", "known_error": "In our tests of r²SCAN on 200 measured infrared and Raman lines of 41 crystals, half of the frequencies were within 1.6% and nine in ten within 7%, soft ones worst, but no intensity was compared with a measurement; none of those tests was on a magnet."}, "notes": ["By symmetry, the optical modes are 37A′ + 23A″, seen in both Raman and infrared spectra.", "Only a few kinds of bond are examined in naming a mode's motion, so it may also stretch others.", "The magnetic order has less symmetry than the atoms, and the modes are averaged over its domains, so any splitting that it causes is left out.", "The lines are at their harmonic, transverse frequencies, and a negative one is imaginary. Stability away from Γ wasn't calculated. Intensities are areas, averaged over directions and for a mole of the formula as it's written. A relative one has the largest as 100. Brackets give the direction of the field that is absorbed. Only the main shares of the kinetic energy are given.", "The remaining notes are on the crystal's structure and ground state.", "r²SCAN can choose the wrong magnetic order, or give one to a crystal that really has none."], "caution": "Some of these results are doubtful; see the notes after them.", "structure": {"cell": {"a": 12.683, "b": 5.532, "c": 10.441, "beta": 127.2}, "sites": [["Sr", "2a", 0, 0, 0], ["Sr", "2a", 0.0498, 0, 0.6666], ["Sr", "2a", 0.3349, 0, 0.6617], ["La", "2a", 0.3743, 0, 0.3084], ["La", "2a", 0.6559, 0, 0.3139], ["La", "2a", 0.7253, 0, 0.0074], ["Zn", "2a", 0.0347, 0, 0.3291], ["Zn", "2a", 0.3624, 0, 0.9933], ["Ru", "2a", 0.6886, 0, 0.6606], ["O", "2a", 0.1939, 0, 0.0086], ["O", "2a", 0.2089, 0, 0.3421], ["O", "2a", 0.5385, 0, 0.6763], ["O", "2a", 0.541, 0, 0.0023], ["O", "2a", 0.8298, 0, 0.3047], ["O", "2a", 0.8376, 0, 0.6429], ["O", "4b", 0.0975, 0.257, 0.4953], ["O", "4b", 0.2731, 0.2547, 0.8226], ["O", "4b", 0.4434, 0.2484, 0.1646]], "relaxed_in": "r²SCAN", "starting_structure": "a calculated one from the Materials Project"}, "values": {"infrared_active_lines": 60, "strongest_line_cm-1": 267, "its_intensity_km_per_mol": 2246, "total_intensity_km_per_mol": 18971, "highest_polar_longitudinal_frequency_cm-1": 762, "lines": [{"frequency_cm-1": -33, "symmetry": "A″ (∥ b)", "relative_intensity": 4, "raman_active": true, "kinetic_energy": "La 57%, O 42%"}, {"frequency_cm-1": 13, "symmetry": "A″ (∥ b)", "relative_intensity": 38, "raman_active": true, "kinetic_energy": "O 58%, La 34%"}, {"frequency_cm-1": 50, "symmetry": "A″ (∥ b)", "relative_intensity": 0, "raman_active": true, "kinetic_energy": "La 78%, O 21%"}, {"frequency_cm-1": 57, "symmetry": "A′ (⊥ b)", "relative_intensity": 1, "raman_active": true, "kinetic_energy": "Sr 35%, Zn 30%, La 21%"}, {"frequency_cm-1": 69, "symmetry": "A′ (⊥ b)", "relative_intensity": 2, "raman_active": true, "kinetic_energy": "Zn 32%, O 21%, Sr 21%"}, {"frequency_cm-1": 90, "symmetry": "A′ (⊥ b)", "relative_intensity": 4, "raman_active": true, "kinetic_energy": "Sr 55%, La 23%"}, {"frequency_cm-1": 96, "symmetry": "A′ (⊥ b)", "relative_intensity": 3, "raman_active": true, "kinetic_energy": "Sr 60%, La 17%"}, {"frequency_cm-1": 100, "symmetry": "A″ (∥ b)", "relative_intensity": 0, "raman_active": true, "kinetic_energy": "Sr 80%"}, {"frequency_cm-1": 105, "symmetry": "A′ (⊥ b)", "relative_intensity": 3, "raman_active": true, "kinetic_energy": "Sr 48%, La 34%"}, {"frequency_cm-1": 108, "symmetry": "A″ (∥ b)", "relative_intensity": 26, "raman_active": true, "kinetic_energy": "Sr 49%, O 36%"}, {"frequency_cm-1": 110, "symmetry": "A′ (⊥ b)", "relative_intensity": 3, "raman_active": true, "kinetic_energy": "La 69%"}, {"frequency_cm-1": 112, "symmetry": "A″ (∥ b)", "relative_intensity": 1, "raman_active": true, "kinetic_energy": "Sr 67%, O 29%"}, {"frequency_cm-1": 117, "symmetry": "A′ (⊥ b)", "relative_intensity": 5, "raman_active": true, "kinetic_energy": "O 42%, La 35%"}, {"frequency_cm-1": 130, "symmetry": "A′ (⊥ b)", "relative_intensity": 26, "raman_active": true, "kinetic_energy": "Sr 44%, O 21%, La 16%"}, {"frequency_cm-1": 133, "symmetry": "A′ (⊥ b)", "relative_intensity": 20, "raman_active": true, "kinetic_energy": "O 43%, La 36%"}, {"frequency_cm-1": 141, "symmetry": "A′ (⊥ b)", "relative_intensity": 7, "raman_active": true, "kinetic_energy": "La 47%, O 27%"}, {"frequency_cm-1": 150, "symmetry": "A″ (∥ b)", "relative_intensity": 2, "raman_active": true, "kinetic_energy": "O 80%"}, {"frequency_cm-1": 152, "symmetry": "A′ (⊥ b)", "relative_intensity": 3, "raman_active": true, "kinetic_energy": "O 31%, Sr 25%, Zn 19%"}, {"frequency_cm-1": 152, "symmetry": "A″ (∥ b)", "relative_intensity": 3, "raman_active": true, "kinetic_energy": "O 45%, Ru 17%, Sr 15%"}, {"frequency_cm-1": 159, "symmetry": "A′ (⊥ b)", "relative_intensity": 5, "raman_active": true, "kinetic_energy": "La 37%, Sr 28%, O 15%"}, {"frequency_cm-1": 162, "symmetry": "A″ (∥ b)", "relative_intensity": 2, "raman_active": true, "kinetic_energy": "O 60%"}, {"frequency_cm-1": 166, "symmetry": "A′ (⊥ b)", "relative_intensity": 0, "raman_active": true, "kinetic_energy": "Sr 58%"}, {"frequency_cm-1": 168, "symmetry": "A′ (⊥ b)", "relative_intensity": 2, "raman_active": true, "kinetic_energy": "Sr 43%, La 31%, Zn 19%"}, {"frequency_cm-1": 173, "symmetry": "A″ (∥ b)", "relative_intensity": 0, "raman_active": true, "kinetic_energy": "O 68%, Sr 28%"}, {"frequency_cm-1": 191, "symmetry": "A′ (⊥ b)", "relative_intensity": 84, "raman_active": true, "kinetic_energy": "O 47%, Ru 22%, Sr 22%"}, {"frequency_cm-1": 200, "symmetry": "A″ (∥ b)", "relative_intensity": 1, "raman_active": true, "kinetic_energy": "O 57%, Zn 31%"}, {"frequency_cm-1": 212, "symmetry": "A′ (⊥ b)", "relative_intensity": 26, "raman_active": true, "kinetic_energy": "O 54%, Zn 38%"}, {"frequency_cm-1": 218, "symmetry": "A″ (∥ b)", "relative_intensity": 8, "raman_active": true, "kinetic_energy": "O 74%"}, {"frequency_cm-1": 218, "symmetry": "A′ (⊥ b)", "relative_intensity": 0, "raman_active": true, "kinetic_energy": "La 55%, Sr 34%"}, {"frequency_cm-1": 228, "symmetry": "A″ (∥ b)", "relative_intensity": 8, "raman_active": true, "kinetic_energy": "O 89%"}, {"frequency_cm-1": 231, "symmetry": "A″ (∥ b)", "relative_intensity": 16, "raman_active": true, "kinetic_energy": "O 81%"}, {"frequency_cm-1": 238, "symmetry": "A′ (⊥ b)", "relative_intensity": 2, "raman_active": true, "kinetic_energy": "O 74%"}, {"frequency_cm-1": 251, "symmetry": "A″ (∥ b)", "relative_intensity": 3, "raman_active": true, "kinetic_energy": "O 96%"}, {"frequency_cm-1": 253, "symmetry": "A′ (⊥ b)", "relative_intensity": 7, "raman_active": true, "kinetic_energy": "O 54%, Zn 24%"}, {"frequency_cm-1": 257, "symmetry": "A′ (⊥ b)", "relative_intensity": 2, "raman_active": true, "kinetic_energy": "Zn 59%, O 27%"}, {"frequency_cm-1": 267, "symmetry": "A′ (⊥ b)", "relative_intensity": 100, "raman_active": true, "kinetic_energy": "O 78%"}, {"frequency_cm-1": 273, "symmetry": "A″ (∥ b)", "relative_intensity": 16, "raman_active": true, "kinetic_energy": "Zn 48%, O 47%"}, {"frequency_cm-1": 275, "symmetry": "A″ (∥ b)", "relative_intensity": 24, "raman_active": true, "kinetic_energy": "O 54%, Zn 40%"}, {"frequency_cm-1": 292, "symmetry": "A′ (⊥ b)", "relative_intensity": 65, "raman_active": true, "kinetic_energy": "O 84%"}, {"frequency_cm-1": 313, "symmetry": "A′ (⊥ b)", "relative_intensity": 1, "raman_active": true, "kinetic_energy": "O 78%"}, {"frequency_cm-1": 320, "symmetry": "A″ (∥ b)", "relative_intensity": 0, "raman_active": true, "kinetic_energy": "O 96%"}, {"frequency_cm-1": 332, "symmetry": "A′ (⊥ b)", "relative_intensity": 21, "raman_active": true, "kinetic_energy": "O 82%"}, {"frequency_cm-1": 339, "symmetry": "A′ (⊥ b)", "relative_intensity": 11, "raman_active": true, "kinetic_energy": "O 86%"}, {"frequency_cm-1": 349, "symmetry": "A″ (∥ b)", "relative_intensity": 4, "raman_active": true, "kinetic_energy": "O 94%"}, {"frequency_cm-1": 351, "symmetry": "A′ (⊥ b)", "relative_intensity": 24, "raman_active": true, "kinetic_energy": "O 67%, Ru 29%"}, {"frequency_cm-1": 361, "symmetry": "A″ (∥ b)", "relative_intensity": 19, "raman_active": true, "kinetic_energy": "O 69%, Ru 29%"}, {"frequency_cm-1": 369, "symmetry": "A′ (⊥ b)", "relative_intensity": 3, "raman_active": true, "kinetic_energy": "O 97%"}, {"frequency_cm-1": 404, "symmetry": "A′ (⊥ b)", "relative_intensity": 0, "raman_active": true, "kinetic_energy": "O 98%"}, {"frequency_cm-1": 430, "symmetry": "A′ (⊥ b)", "relative_intensity": 2, "raman_active": true, "kinetic_energy": "O 97%"}, {"frequency_cm-1": 446, "symmetry": "A′ (⊥ b)", "relative_intensity": 0, "raman_active": true, "kinetic_energy": "O 97%"}, {"frequency_cm-1": 465, "symmetry": "A′ (⊥ b)", "relative_intensity": 49, "raman_active": true, "kinetic_energy": "O 94%", "motion": "stretches Ru–O"}, {"frequency_cm-1": 477, "symmetry": "A′ (⊥ b)", "relative_intensity": 17, "raman_active": true, "kinetic_energy": "O 95%"}, {"frequency_cm-1": 493, "symmetry": "A″ (∥ b)", "relative_intensity": 5, "raman_active": true, "kinetic_energy": "O 84%", "motion": "stretches Zn–O"}, {"frequency_cm-1": 505, "symmetry": "A′ (⊥ b)", "relative_intensity": 13, "raman_active": true, "kinetic_energy": "O 97%"}, {"frequency_cm-1": 532, "symmetry": "A′ (⊥ b)", "relative_intensity": 0, "raman_active": true, "kinetic_energy": "O 99%", "motion": "stretches Ru–O"}, {"frequency_cm-1": 634, "symmetry": "A″ (∥ b)", "relative_intensity": 16, "raman_active": true, "kinetic_energy": "O 97%", "motion": "stretches Zn–O and Ru–O"}, {"frequency_cm-1": 640, "symmetry": "A′ (⊥ b)", "relative_intensity": 47, "raman_active": true, "kinetic_energy": "O 93%", "motion": "stretches Zn–O"}, {"frequency_cm-1": 641, "symmetry": "A″ (∥ b)", "relative_intensity": 63, "raman_active": true, "kinetic_energy": "O 92%", "motion": "stretches Zn–O and Ru–O"}, {"frequency_cm-1": 734, "symmetry": "A′ (⊥ b)", "relative_intensity": 21, "raman_active": true, "kinetic_energy": "O 92%", "motion": "stretches Zn–O and Ru–O"}, {"frequency_cm-1": 758, "symmetry": "A′ (⊥ b)", "relative_intensity": 1, "raman_active": true, "kinetic_energy": "O 99%", "motion": "stretches Ru–O and Zn–O"}]}, "ground_state": {"method": "r²SCAN", "program": "dft", "energy_above_hull_meV_per_atom": 18, "magnetic_order": "antiferromagnetic"}, "notes_on_the_results": {"notes": ["HSE06 gave no electronic permittivity. One of its runs stopped before its end. So PBEsol stood in for HSE06, with a U of 3.5 eV on Ru. In our tests PBEsol+U's value was 8 to 34% above HSE06's in seven magnets, and 81% in one with a narrow gap, so it doesn't compare well with another crystal's in HSE06.", "The second strongest line, at 191 cm⁻¹, is 84% as strong as the strongest, so a small error could make them change places.", "The Born charges, as means over directions and each element's atoms, are 2.54 for Sr, 4.10 for La, 2.58 for Zn, 5.58 for Ru and −2.55 for O. A line's dipole needn't follow from the mean Born charges, since their principal values run from 3.36 to 4.99 for La and from −4.05 to −1.55 for O.", "The remaining notes are on the crystal's structure and ground state.", "Without a U, the gap in r²SCAN of a compound with moments on an open d shell can be several times too narrow.", "The ground state leaves out spin–orbit coupling, which is strong on Ru, and can change or remove the moments, and with them the order and any gap."]}, "run_times": {"this_property": ["r²SCAN finite-difference Γ-point phonons with their ground state (42 atoms, 45 k-points, spin-polarised): 1.8 h on 16 vCPUs (Intel Xeon).", "r²SCAN single point with Berry-phase polarisation, 127 runs (42 atoms, 120 k-points, spin-polarised): 2.0 to 10 min each on 16 vCPUs, summing to 8.5 h.", "HSE06 single point (42 atoms, 20 k-points, spin-polarised): 3.5 min on 16 vCPUs (Intel Xeon).", "HSE06 DFPT permittivity and Born charges with their ground state, unfinished (42 atoms, 20 k-points, spin-polarised): 16 h on 32 vCPUs (Intel Xeon).", "PBEsol+U single point, 2 runs (42 atoms, spin-polarised): 22 s (16 k-points) and 59 s (84 k-points) on 16 vCPUs.", "PBEsol+U single point with band energies, 3 runs (42 atoms, 84 k-points, spin-polarised): from 71 s (bands at 15 k-points) to 3.5 min (bands at 154 k-points) on 16 vCPUs (AMD EPYC), summing to 6.5 min.", "PBEsol+U DFPT permittivity and Born charges with their ground state (42 atoms, 84 k-points, further k-points of its own for the field's response, spin-polarised): 12 min on 16 vCPUs (AMD EPYC).", "Together these used 670 vCPU-hours."]}}